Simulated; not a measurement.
{"formula": "Sr2CaLaTe4", "space_group": "P2/m", "property": "plasma frequency and Fermi velocity", "method": {"name": "r²SCAN+rVV10", "program": "The DFT code and BoltzTraP2 26.3.1", "known_error": "In our tests on 28 metals, its plasma frequencies missed the measured ones by 13% in the median and were mostly too high, most of all in the magnets Fe and FeSn, at 1.7 and 2.6 times the measured."}, "notes": ["BoltzTraP2 interpolated the bands from 1486 irreducible k-points. The sums over the Fermi surface are at 300 K, without spin–orbit coupling. The plasma frequency is Drude's, unscreened. All electrons are taken to have one mean free path λ, which isn't calculated. Correlations that make electrons heavier are left out."], "values": {"plasma_frequency_eV": 2.86, "rms_fermi_velocity_1e5_m_per_s": 6.03, "resistivity_times_mean_free_path_1e-16_ohm_m2": 36.4, "lowest_plasma_frequency_eV": 2.68, "highest_plasma_frequency_eV": 3.0, "resistivity_times_mean_free_path_along_best_axis_1e-16_ohm_m2": 33.7, "resistivity_times_mean_free_path_along_worst_axis_1e-16_ohm_m2": 42.4}, "structure": {"cell": {"a": 7.984, "b": 4.594, "c": 8.016, "beta": 109.32}, "sites": [["Sr", "1a", 0, 0, 0], ["Sr", "1e", 0.5, 0.5, 0], ["Ca", "1f", 0, 0.5, 0.5], ["La", "1g", 0.5, 0, 0.5], ["Te", "2m", 0.2431, 0, 0.7394], ["Te", "2n", 0.2484, 0.5, 0.257]], "relaxed_in": "r²SCAN+rVV10", "starting_structure": "a calculated one from the Alexandria database"}, "ground_state": {"method": "r²SCAN+rVV10", "program": "dft", "energy_above_hull_meV_per_atom": 36, "magnetic_order": "none"}, "notes_on_the_results": {"notes": ["The plasma frequency is 3.00 eV along b, 2.89 along [101] and 2.68 along [10−1], with a root mean square of 2.86. On their own k-mesh, these sums have 0.30 states per eV and atom at the Fermi level.", "The resistivity times λ is 33.7 × 10⁻¹⁶ Ω m² along b, 34.4 along [101] and 42.4 along [10−1], with a harmonic mean of 36.4."]}, "run_times": {"this_property": ["r²SCAN+rVV10 single point with band energies, 7 runs (8 atoms, 168 k-points): from 13 s (bands at 200 k-points) to 39 s (bands at 1,486 k-points) on 16 vCPUs (AMD EPYC), summing to 2.4 min.", "BoltzTraP2, band interpolation and Boltzmann transport, 4 runs (8 atoms): from 3 s (2 bands, 78 irreducible k-points) to 10 s (3 bands, 1,486 irreducible k-points) on 4 vCPUs (AMD EPYC), summing to 20 s.", "Together these used 40 vCPU-minutes."]}}